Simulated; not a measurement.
{"formula": "MnO2", "space_group": "I4/m", "property": "phonon spectrum", "method": {"name": "harmonic phonons by finite displacements in r²SCAN+U", "program": "The DFT code for the forces and phonopy 4.13 for the interpolation, with our own scripts for the force constants and sums", "known_error": "In our tests of r²SCAN on magnetic insulators, mostly with a U, the highest optical frequency at Γ, without any longitudinal shift, was typically 1% from the measured one and at worst 35% (17 crystals), and the entropy, which lacks the spins' part, up to 22% too low (4)."}, "notes": ["The force constants are from frozen waves at 8 distinct wavevectors, on a superlattice that is at least 16 Å across.", "The LO–TO splitting is from Born charges and ε∞ found by perturbation theory with PBEsol+U, on the crystal as relaxed in PBEsol+U, with a U of 3.9 eV on Mn, so the longitudinal modes and the highest frequency are less sure than the rest.", "The sums over the modes are given whether or not the crystal survives to each temperature, and leave out anharmonicity, thermal expansion and the spins' part.", "An instability between the calculated wavevectors could be missed, as could a weak one to a uniform strain.", "The Debye temperature is that of a Debye spectrum with the same mean frequency, and can lie far from the usual one, which rests on the sound waves.", "The dispersion's lines are in the reciprocal axes of the conventional cell, and run from Γ up to the wave that doubles the primitive cell. A point with * is interpolated, which is least sure for the lowest branches, and can make a real mode imaginary. At ζ = 0 the longitudinal modes have their shift for that direction.", "Wavevectors q are in the reciprocal axes of the conventional cell. After ≡ comes the shortest equivalent one.", "The remaining notes are on the crystal's structure and ground state.", "In our tests on oxides, the gap in r²SCAN with a U missed measured ones by 0.5 eV on average, and was about as often too wide as too narrow.", "r²SCAN+U can choose the wrong magnetic order, or give one to a crystal that really has none."], "caution": "The crystal's structure or ground state is in some doubt; see the notes after the results.", "structure": {"cell": {"a": 9.717, "c": 2.863}, "sites": [["Mn", "8h", 0.1513, 0.3323, 0], ["O", "8h", 0.0426, 0.6624, 0], ["O", "8h", 0.2966, 0.6555, 0]], "relaxed_in": "r²SCAN+U (U = 1.7 eV on Mn)", "starting_structure": "a calculated one from the Materials Project"}, "values": {"has_imaginary_modes": false, "highest_frequency_cm-1": 810, "optical_frequencies_at_gamma_cm-1": [170, 175, 193, 230, 230, 254, 254, 302, 324, 324, 351, 400, 419, 477, 489, 510, 510, 524, 529, 529, 544, 544, 544, 546, 549, 596, 608, 608, 611, 681, 731, 731, 809], "frequencies_at_zone_boundary_cm-1": {"q = (1/2, 1/2, 0)": [60, 97, 123, 123, 149, 166, 203, 230, 239, 285, 313, 323, 333, 353, 395, 418, 483, 483, 508, 511, 532, 535, 536, 545, 545, 546, 553, 580, 600, 602, 611, 661, 684, 725, 802, 806], "q = (0, 0, 1) ≡ (1, 0, 0)": [64, 106, 123, 123, 181, 181, 194, 217, 246, 257, 267, 335, 335, 405, 415, 415, 483, 483, 494, 504, 519, 534, 534, 544, 545, 545, 545, 555, 601, 601, 620, 669, 687, 742, 792, 792], "q = (1/2, 0, 1/2)": [223, 226, 238, 239, 271, 280, 292, 298, 301, 303, 320, 320, 418, 421, 423, 425, 487, 493, 500, 502, 511, 513, 525, 533, 549, 551, 575, 576, 601, 602, 612, 613, 677, 693, 695, 709]}, "dispersion_cm-1": {"(ζ, 0, 0)": {"ζ = 0": [0, 0, 0, 170, 175, 193, 230, 230, 254, 256, 302, 324, 332, 351, 400, 419, 477, 489, 510, 510, 524, 529, 544, 544, 544, 546, 549, 581, 596, 608, 611, 649, 681, 731, 789, 809], "ζ = 1/2*": [51, 73, 105, 135, 147, 195, 217, 229, 245, 255, 303, 321, 336, 372, 400, 419, 474, 489, 504, 517, 527, 527, 538, 543, 546, 546, 549, 573, 598, 605, 613, 664, 684, 731, 791, 806], "ζ = 1": [64, 106, 123, 123, 181, 181, 194, 217, 246, 257, 267, 335, 335, 405, 415, 415, 483, 483, 494, 504, 519, 534, 534, 544, 545, 545, 545, 555, 601, 601, 620, 669, 687, 742, 792, 792]}, "(ζ, ζ, 0)": {"ζ = 0": [0, 0, 0, 170, 175, 193, 230, 230, 254, 256, 302, 324, 332, 351, 400, 419, 477, 489, 510, 510, 524, 529, 544, 544, 544, 546, 549, 581, 596, 608, 611, 649, 681, 731, 789, 809], "ζ = 1/4*": [29, 53, 81, 155, 160, 185, 226, 229, 234, 277, 305, 320, 332, 359, 395, 418, 476, 488, 508, 512, 526, 534, 541, 544, 545, 549, 549, 581, 597, 605, 611, 655, 683, 728, 792, 810], "ζ = 1/2": [60, 97, 123, 123, 149, 166, 203, 230, 239, 285, 313, 323, 333, 353, 395, 418, 483, 483, 508, 511, 532, 535, 536, 545, 545, 546, 553, 580, 600, 602, 611, 661, 684, 725, 802, 806]}, "(0, 0, ζ)": {"ζ = 0": [0, 0, 0, 170, 175, 193, 230, 230, 254, 254, 302, 324, 324, 351, 400, 419, 477, 510, 510, 510, 529, 529, 544, 544, 544, 546, 549, 596, 608, 608, 611, 681, 694, 731, 731, 809], "ζ = 1/2*": [217, 235, 235, 239, 266, 290, 290, 298, 302, 302, 315, 327, 420, 420, 420, 423, 489, 489, 490, 493, 512, 523, 523, 541, 559, 559, 562, 572, 607, 608, 608, 608, 673, 695, 695, 712], "ζ = 1": [64, 106, 123, 123, 181, 181, 194, 217, 246, 257, 267, 335, 335, 405, 415, 415, 483, 483, 494, 504, 519, 534, 534, 544, 545, 545, 545, 555, 601, 601, 620, 669, 687, 742, 792, 792]}}, "density_of_states": {"bin_width_cm-1": 50, "percent_of_modes": [0, 1, 3, 5, 9, 7, 10, 5, 5, 7, 17, 12, 6, 6, 5, 2, 0]}, "mean_frequency_cm-1": 448, "mean_frequency_by_element_cm-1": {"Mn": 342, "O": 502}, "debye_temperature_of_the_mean_frequency_K": 860, "widest_gap_cm-1": 36, "branch_groups": [{"branches": 16, "range_cm-1": [0, 438], "kinetic_energy_percent": {"Mn": 58, "O": 42}}, {"branches": 20, "range_cm-1": [474, 810], "kinetic_energy_percent": {"O": 86, "Mn": 14}}], "zero_point_energy_meV_per_atom": 83.4, "vibrational_free_energy_meV_per_atom": {"50 K": 83, "100 K": 83, "200 K": 78, "298 K": 68, "600 K": 4, "1000 K": -134}, "vibrational_entropy_J_per_K_mol_atoms": {"50 K": 0.3, "100 K": 1.9, "200 K": 7.2, "298 K": 12.9, "600 K": 27.0, "1000 K": 38.9}, "isochoric_heat_capacity_J_per_K_mol_atoms": {"50 K": 0.9, "100 K": 4.1, "200 K": 11.8, "298 K": 16.9, "600 K": 22.4, "1000 K": 24.0}, "isochoric_specific_heat_at_298_K_J_per_g_K": 0.584, "mean_on_site_force_constant_N_per_m": {"Mn": 457, "O": 261}, "rms_displacement_along_one_axis_at_298_K_Å": {"Mn": 0.057, "O": 0.069}, "rms_displacement_along_one_axis_at_0_K_Å": {"Mn": 0.034, "O": 0.05}, "rms_displacement_by_axis_at_298_K_Å": {"Mn": {"c": 0.049, "perpendicular to c": 0.06}, "O": {"c": 0.061, "perpendicular to c": 0.073}}}, "measured": ["Measured on MnO2 (phase not stated): heat capacity 12.91 cal/(mol K) (298 K).", "Measured on MnO2 (rutile, P42/mnm): heat capacity 54.02 J/(mol K) (298 K).", "Measured on MnO2 (β, P42/mnm): heat capacity 54 J/(mol K), or 18 J/(K·mol of atoms) (298 K).", "Measured on MnO2 (lambda, delithiated spinel, Fd-3m): highest zone-centre phonon 640 cm⁻¹ (powder, ex situ Raman mapping).", "Measured on MnO2 (pyrolusite, β, P42/mnm): standard entropy 53.05 J/(mol K).", "Measured on MnO2 (pyrolusite, P42/mnm): standard entropy 53.05 J/(mol K) (298 K).", "Measured on MnO2 (pyrolusite, P42/mnm): standard entropy 53 J/(mol K) (298 K)."], "ground_state": {"method": "r²SCAN+U", "program": "dft", "energy_above_hull_meV_per_atom": 8, "magnetic_order": "antiferromagnetic"}, "notes_on_the_results": {"notes": ["The optical frequencies at Γ are without the shift of the longitudinal modes, which takes none above the highest.", "The zone's boundary is listed only where a wave doubles the cell. The softest mode there has 60% of its kinetic energy on Mn and 40% on O, and moves the atoms mostly perpendicular to c. O moves furthest.", "The forces are those of its calculated antiferromagnetic order at 0 K.", "The remaining notes are on the crystal's structure and ground state.", "The crystal lies 8 meV per atom above another structure of this formula, a measured one (COD 1514234) in space group P4_2/mnm."]}, "run_times": {"this_property": ["r²SCAN+U single point, 91 runs (spin-polarised): from 10 s (12 atoms, 192 k-points) to 2.8 min (72 atoms, 32 k-points) on 16 vCPUs (AMD EPYC), summing to 1.9 h.", "PBEsol+U single point (12 atoms, 81 k-points, spin-polarised): 9 s on 4 vCPUs (AMD EPYC).", "PBEsol+U single point (12 atoms, 324 k-points, spin-polarised): 8 s on 16 vCPUs (AMD EPYC).", "PBEsol+U relaxation (12 atoms, 81 k-points, spin-polarised, 5 steps): 10 s on 16 vCPUs (AMD EPYC).", "PBEsol+U single point with band energies, 2 runs (12 atoms, 324 k-points, spin-polarised): 11 s (bands at 91 k-points) and 15 s (bands at 145 k-points) on 16 vCPUs (AMD EPYC).", "PBEsol+U DFPT permittivity and Born charges with their ground state (12 atoms, 135 k-points, further k-points of its own for the field's response, spin-polarised): 28 s on 16 vCPUs (AMD EPYC).", "phonopy, phonon spectrum and thermal properties from given force constants (12 atoms): 6 s on 4 vCPUs (AMD EPYC).", "phonopy, phonon density of states from given force constants (12 atoms): 4 s on 4 vCPUs (AMD EPYC).", "phonopy, phonon dispersion from given force constants (12 atoms): 2 s on 4 vCPUs (AMD EPYC).", "Together these used 30 vCPU-hours."]}}